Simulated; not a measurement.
{"film": "Mo3Si", "face": "Mo₃Si(110)", "precursor": "Mo((CH3)3CN)2(N(CH3)2)2", "co_reactants": ["Si3H8"], "about": "A calculated cycle of thermal atomic layer deposition (ALD), in growth on one face of the film itself, so it says nothing of nucleation on another material. Its values are calculated, and use a measurement only where they say so. The precursor and the process may never have been tried, and volatility wasn't calculated. * marks an adsorbed species, (g) a gas and (s) a solid. Formulas show which atoms are joined, and no multiple bonds.", "caveat": "In rev-vdW-DF2's tests of this slab with Cl, CO and an adatom, a finer k-mesh than the energies' moved an energy of adsorption by up to 0.008 eV (0.5%), a wider cell (where the site was the same) by 0.005 eV (0.3%), and more held layers by 0.05 eV (3.1%), where the percentages are of those energies' mean size.", "series": ["Thermal ALD on Mo₃Si(110) with Si3H8, in which the metal's precursor changes", "Thermal ALD on Mo₃Si(110) from Mo((CH3)3CN)2(N(CH3)2)2, in which the co-reactant changes", "Thermal ALD from Mo((CH3)3CN)2(N(CH3)2)2 and Si3H8, in which the film or its face changes"], "conditions": "Mo((CH3)3CN)2(N(CH3)2)2 at 10 Pa for 2 s, then Si3H8 at 100 Pa for 10 s, each followed by 5 s in vacuum.", "method": {"slab": "The slab was cut from the crystal at rev-vdW-DF2's lattice (a = 4.891 Å), and is 6.7 Å thick, with its lowest 44% of atoms held and Si outermost. In rev-vdW-DF2 it had the lowest surface energy of 15 endings of 5 low-index faces that aren't polar, each in its smallest cell, at chemical potentials midway between those of the film's equilibria with its two neighbouring solids.", "dft": "Plane-wave PAW DFT in our DFT code. Each adsorbed fragment and each step was calculated alone on a slab about 11 to 14 Å wide. Learned potentials proposed poses and paths, and rev-vdW-DF2 gave the structures and the adsorbates' harmonic vibrations. r²SCAN+rVV10, optB88-vdW and RPBE are single points on those. optB88-vdW is close kin to rev-vdW-DF2, so their agreement shows little. RPBE has no dispersion, and can leave a molecule unbound on those structures, which acts as a false barrier to its landing, so its kinetics means little for bulky precursors.", "network": "The steps were listed by rule: the loss of each ligand, the scissions of small fragments, chosen transfers of H and of ligands, and the ways to volatile products. A step outside that list may be faster. A metal complex or silane that any of our cycles doses is taken only in the pose in which it lands, even where a step makes it on the face. Some have a form that is lower by 0.2 to about 2 eV, so such a step can be far too slow. A larger ligand breaks down only by the one or two routes that a rough search with the learned potential PET-MAD found easiest, and takes H in one order. That choice matters: for one Ru precursor, adding other cycles' carbon fragments cut the growth 7 to 600 times, and the precursor's own deposition thousands of times.", "rates": "Harmonic transition-state theory, on the adsorbates' own modes less a saddle's lowest, with those under 50 cm⁻¹ raised to that, and ideal gases with their full entropy. There's no tunnelling, and equivalent paths count once. Diffusion and a molecule's landing in its adsorbed state are assumed to have no barrier. An atom joins or leaves a solid, with no barrier, as a bare adatom. On a flat face a lone one usually lies well above the solid, so the last ligand may leave more easily at a real step or island. A metal atom can also do so with one of the face's O, as at a kink, and in a further run with one halogen. Either can give etching, which may or may not be real. Where DFT's layers of a compound film's own elements, or of Al or Zn, gather into islands, atoms also pass straight between those and the solids, which can speed etching as well as growth, though a step's values are a lone adatom's. Other atoms first have to leave theirs.", "simulation": "Our own mean-field rate equations, with 15 sites a nm² and nothing fitted to measurements, ran from the clean face for up to 100 cycles. Residues can go on building up for thousands, so even a growth that isn't marked as still changing may later fall, or stop. By-products never return, one with a metal, Si or B but no C or H leaves no faster than its vapour pressure in that functional allows (where it isn't also a reactant, and the calculated solids and 100 Pa of O2 can make it up; RPBE's is often many powers of ten above the others', and can give false etching), and the face keeps its structure. In a cycle, residues stay on top and block the face, and a solid that their chemical potentials favour is only noted. The precursor was also run by itself, on the steps that all its cycles on this face share, and once more with its metal's carbides, nitrides, oxides and phosphides free to grow and one atomic layer of the film within reach. Any carbon of its own can also become graphite, with no barrier, in a third such run, and in no other. In those three its own O, and its N except on a nitride, are crowded as its other fragments are. No other solid has a surface of its own, so the model can miss the growth of an oxide that ends a real window. The cycles ended sooner only where they repeated exactly, or were very slow to integrate. Any others are marked as still changing if their deposit varied by over 5% plus 0.005 atoms a nm² in the last 30, unless they swing. A swing's mean can depend on the time steps. The metal and each calculated compound of the film's two elements can grow, with no barrier to nucleation or to mixing, though a bare metal atom reaches a compound only through its pure solid, and one atomic layer of the earlier film can react in each cycle, or in the whole of a reactant's run by itself. Many windows rest on that depth. Si or B that nothing takes up stays adsorbed, so its dose limits itself by assumption. Bare foreign adatoms that are under 1e-20 a site name no solid, unless the face also holds islands of them, or bare carbon chains.", "crowding": "A fragment's binding weakens as in DFT's layers of it, or of one with the same two or more atoms other than H, and steeply beyond the densest, which a small cell can make too sharp for a large ligand. Any other, and NH3, is raised by the layer's spreading pressure times its van der Waals footprint, and if it's volatile by at most its binding. Any attraction in DFT's layers is left out, unless single atoms gather into islands. A gas with a calculated vapour pressure counts as volatile above 1e-4 Pa, a sharp switch that can itself start or stop the growth. Only this cycle's own layers lend their curves, so another cycle on this face may crowd the same fragment differently. A molecule that may lie on top of the layer takes almost no room, so one that evaporates slowly can pile up past a layer. A metal complex's saddle is raised as its reactants are, and any other by the mean of its two sides. There are no hydrogen bonds between unlike species, so NH3 and H2O are hindered too much. In 5678 of our rev-vdW-DF2 calculations of a fragment or a saddle in a layer of another, made after this rule was chosen, the mean rise was 0.52 eV, and 0.80 eV by this rule, whose mean error was 0.50 eV (77% of the rises' mean size). 40% of those layers were of O, CO, Cl or F, and 75% on pure metals. A full layer can jam, since a step's products need their whole size in it, which can give a false lack of growth. Growth can be very sensitive to those sizes: making one residue 7% smaller cut one cycle's a hundredfold, and giving fragments that differ only in H their own sizes, in place of one, moved some onsets by over 200 K, in several functionals alike. The model also assumes that H crowds only H, that bare metal atoms crowd only each other, that a co-reactant's own O, N, halogen, Si, B, Al or Zn species crowd only each other (but for O beside a halide or oxide precursor), and that all the rest crowd each other. In DFT's layers those groups do crowd each other. The assumption stands in for a real layer's defects and for reactions on top of it, so the groups' amounts can add up to more than a real face holds. One further run has a single group. Where a layer was calculated in two cells, and its lone fragment binds more strongly in the wider one than in the narrower, that gain is left out, as is any smaller repulsion."}, "checks_against_measurements": ["This model missed our pass mark against published processes (70% of each outcome right, and temperatures within 50 K, better than guessing their median and 75% in order). So did an earlier version, whose cases guided its changes. It ran at its own doses, on flat faces, and is fitted to no case, but wasn't built blind to any. Growth counted, self-limited or not, at any temperature that the paper tried, unless one foreign solid stayed favoured. The figures are rev-vdW-DF2's. Its new cases are too few for a pass. Of 6 processes that grew the metal, it grew it in 3, but all of those are just old cases with one more dose. In 6 that grew an oxide or a nitride, it grew no metal, but nothing else either. For 7 precursors, its temperatures of decomposition were a mean 219 K from the published ones (42% of the absolute temperature; +162 K with its sign), or 120 K (23%; +40 K) if their carbon can become graphite, against 85 K for guessing their median. Many of the published ones are only upper bounds, and one is disputed. On the old cases, which are no test of the changes, it grew the metal in 19 of the 24 that did (RPBE in 4, and rev-vdW-DF2 in 2 if every adsorbate crowds every other), and wrongly in 3 of the 11 that didn't. It was off by 78 K (16%; +58 K) in 18 lowest reported temperatures of growth, against 47 K for guessing, and by 267 K (50%; +255 K) in 8 of decomposition, or 126 K (24%; +37 K) with graphite, against 86 K. Temperatures outside 50 to 650 °C count as those ends, and without graphite 9 of the 15 precursors didn't decompose below 650 °C. Most of the processes that grew the metal burn the ligands of Ru, Rh or Ir, and none confirms the model's growth from a chloride, or of a silicide or an aluminide.", "Against the tabulated enthalpies of 26 whole reactions of 12 precursors (halides, carbonyls and RuO₄), for each molecule of precursor, the mean absolute error was 1.57 eV (47% of the mean size) in rev-vdW-DF2, 1.59 (47%) in r²SCAN+rVV10, 1.94 (57%) in optB88-vdW and 1.76 (52%) in RPBE. Every one was too far uphill in every method, so the methods' spread doesn't show this error. VASP repeated three of them in all but RPBE, and was a further 0.05 to 0.36 eV uphill (2% to 13% of the error). In rev-vdW-DF2, 93 differences between them of over 0.3 eV (5.1 on average) were 15% off, and 95% had the right sign. So rev-vdW-DF2 missed our pass mark (0.5 eV and 15%). For 3 that burn two precursors' ligands, the mean absolute error was 5.53 eV (8.9% of the mean size) in rev-vdW-DF2, 4.46 (7.1%) in r²SCAN+rVV10, 5.67 (9.1%) in optB88-vdW and 4.88 (7.8%) in RPBE. So rev-vdW-DF2 missed our pass mark (the same).", "Against 15 barriers of small molecules on Ru, Rh, Ir and NiAl, derived from measurements (three are those of functionals that match molecular beams, one of them RPBE), the mean absolute error was 0.41 eV (46% of the mean size) in rev-vdW-DF2, 0.50 (55%) in r²SCAN+rVV10, 0.35 (39%) in optB88-vdW and 0.16 (18%) in RPBE. On average rev-vdW-DF2 put the 7 from the gas 0.56 eV (77%) too low, the 5 splittings on the surface 0.29 eV (31%) too low and the 3 recombinations 0.28 eV (22%) too high. In rev-vdW-DF2, 29 differences between them of over 0.2 eV (0.87 on average) were 58% off, and 86% had the right sign. So rev-vdW-DF2 missed our pass mark (0.2 eV and 25%, with differences under 50% off and 85% right in sign). RPBE met it. Trends between faces are barely tested. No measured case had a halogen, a precursor or a large ligand, or was on Mo or a silicide.", "Against 9 binding energies of H, O and small molecules on Ru, Rh and Ir, derived from measurements, the mean absolute error was 0.33 eV (29% of the mean size) in rev-vdW-DF2, 0.49 (43%) in r²SCAN+rVV10, 0.33 (29%) in optB88-vdW and 0.29 (25%) in RPBE. In rev-vdW-DF2, all of them were too strong. RPBE's error is mostly that of NH₃ and two alkanes, which it binds too weakly or not at all. In rev-vdW-DF2, 7 differences between them of over 0.2 eV (0.61 on average) were 25% off, and 100% had the right sign. So rev-vdW-DF2 missed our pass mark (0.2 eV and 25%, with differences under 50% off and 85% right in sign). Trends between faces are barely tested. No measured case had a halogen, a precursor or a large ligand, or was on Mo or a compound."], "this_network": {"fragments": 87, "steps": {"with a saddle": 133}, "layers": 17}, "how_steps_are_given": "Each functional's list is the reaction energy and the barrier (electronic, in eV), and log10 of the rate constant per second at 200, 300 and 400 °C. All are for the bare face, and count from reactants that lie apart, so crowding changes them. A rate is the constant times each reactant's coverage, and a landing's is for one site at its dose's pressure. The bonds and the prefactor are rev-vdW-DF2's, and the prefactor goes with the electronic barrier at 300 °C. The lists of fastest steps rank only scissions, chosen transfers and desorption, and not additions or most other reverse steps, which may be faster.", "cycle": {"simulation": "rev-vdW-DF2's at 250 °C", "outcome": "unlimited growth, off the film's composition, with solid Si3N4 favoured", "its last cycle's balance for each Mo atom, to two figures, without traces but with side reactions, which an endless supply of gas can make huge": "Mo((CH3)3CN)2(N(CH3)2)2(g) + 0.67 Si3H8(g) → MoSi2(s) + 2 CH3C(CH2)CH3(g) + 1.8 CH3NCH2(g) + 0.37 HCN(g) + 4.9 H2(g) + 0.89 N2(g)", "route": "One closed route along that cycle's net flows, for one unit of MoSi2. Others run beside it, so its net reaction needn't be the balance.", "net": {"reaction": "Mo((CH3)3CN)2(N(CH3)2)2(g) + 2/3 Si3H8(g) → MoSi2(s) + 2 CH3C(CH2)CH3(g) + 2 CH3NCH2(g) + 14/3 H2(g) + N2(g)", "electronic energy, and free energy at 200, 300 and 400 °C with each gas at 1 bar, in eV": {"rev-vdW-DF2": [2.05, -3.87, -4.92, -5.98], "r²SCAN+rVV10": [2.41, -3.51, -4.56, -5.62], "optB88-vdW": [2.55, -3.37, -4.42, -5.48], "RPBE": [1.08, -4.84, -5.89, -6.95]}, "agreement": "The functionals agree on the sign at 300 °C, where they differ by up to 1.47 eV, or 30% of its mean size.", "by_other_methods": {"about": "Enthalpy at 298 K, partly from measurement. The gases and the solid's free atoms are in each method, in Gaussians, with rev-vdW-DF2's vibrations. The atoms condense by their elements' measured enthalpies of sublimation (CRC Handbook, 2000), and a compound forms from its elements in rev-vdW-DF2. It has no spin–orbit coupling, whose lowering of a heavy atom would put deposition further downhill. No rate or simulation uses it. Against the tabulated enthalpies of 12 reductions of gaseous halides and oxides by H₂, the mean absolute error was 0.46 eV (20% of the mean size) in ωB97M-V, 0.55 (23%) in ωB97M(2) and 0.35 (15%) in CCSD(T). So ωB97M-V missed our pass mark (0.5 eV and 15%). On the 26 reactions by which the slabs' methods were checked, the mean absolute error was 0.72 eV (21% of the mean size) in ωB97M-V, 0.85 (25%) in ωB97M(2) and 0.32 (9.4%) in CCSD(T). On the 3 that burn ligands, the mean absolute error was 1.68 eV (2.7% of the mean size) in ωB97M-V, 1.68 (2.7%) in ωB97M(2) and 0.32 (2.1%) in CCSD(T) (on the 1 that gave a value). No scored case had Rh or Ir.", "enthalpy_at_25_°C_eV": {"ωB97M-V": -0.26, "ωB97M(2)": 0.58}}}, "doses": [{"dose": "Mo((CH3)3CN)2(N(CH3)2)2", "sum": "Mo((CH3)3CN)2(N(CH3)2)2(g) + 2 Si* → MoSi2(s) + 2 CH3C(CH2)CH3(g) + 2 CH3NCH2(g) + 2 H2(g) + 2 N*", "steps": [{"step": "Mo((CH3)3CN)2(N(CH3)2)2(g) → Mo((CH3)3CN)2(N(CH3)2)2*", "rev-vdW-DF2": [-3.22, 0.0, 3.7, 3.6, 3.6], "r²SCAN+rVV10": [-3.54, 0.0, 3.7, 3.6, 3.6], "optB88-vdW": [-3.31, 0.0, 3.7, 3.6, 3.6], "RPBE": [0.46, 0.46, -12.9, -11.8, -11.1]}, {"step": "Mo((CH3)3CN)2(N(CH3)2)2* → Mo((CH3)3CN)2(N(CH3)2)* + N(CH3)2*", "rev-vdW-DF2": [-0.65, 4.1, 5.8, 6.9], "r²SCAN+rVV10": [-0.68, 1.03, 2.2, 4.1, 5.5], "optB88-vdW": [-0.58, 0.79, 4.8, 6.3, 7.3], "RPBE": [-1.28, 0.41, 8.8, 9.6, 10.1], "log10_prefactor": 13.2}, {"step": "Mo((CH3)3CN)2(N(CH3)2)* → Mo((CH3)3CN)2* + N(CH3)2*", "rev-vdW-DF2": [-0.57, 0.49, 7.8, 8.6, 9.2], "r²SCAN+rVV10": [-0.5, 0.5, 7.6, 8.5, 9.1], "optB88-vdW": [-0.53, 0.55, 7.1, 8.1, 8.8], "RPBE": [-0.55, 0.84, 4.0, 5.5, 6.6], "log10_prefactor": 12.9}, {"step": "Mo((CH3)3CN)2* → Mo(CH3C(CH2)(CH3)N)((CH3)3CN)* + H*", "rev-vdW-DF2": [0.49, 0.99, 3.2, 4.8, 6.0], "r²SCAN+rVV10": [0.48, 1.06, 2.5, 4.2, 5.5], "optB88-vdW": [0.67, 1.11, 2.0, 3.8, 5.1], "RPBE": [0.77, 1.13, 1.8, 3.6, 4.9], "log10_prefactor": 13.6}, {"step": "Mo(CH3C(CH2)(CH3)N)((CH3)3CN)* → Mo((CH3)3CN)* + CH3C(CH2)(CH3)N*", "rev-vdW-DF2": [0.03, 0.96, 3.1, 4.9, 6.2], "r²SCAN+rVV10": [0.0, 1.02, 2.4, 4.3, 5.7], "optB88-vdW": [0.05, 0.92, 3.5, 5.3, 6.5], "RPBE": [0.24, 0.92, 3.5, 5.3, 6.5], "log10_prefactor": 13.3}, {"step": "Mo((CH3)3CN)* → Mo(CH3C(CH2)(CH3)N)* + H*", "rev-vdW-DF2": [0.54, 0.83, 5.3, 6.7, 7.6], "r²SCAN+rVV10": [0.55, 0.92, 4.4, 5.9, 6.9], "optB88-vdW": [0.66, 0.88, 4.8, 6.2, 7.2], "RPBE": [0.84, 4.2, 5.6, 6.6], "log10_prefactor": 13.9}, {"step": "Mo(CH3C(CH2)(CH3)N)* → Mo* + CH3C(CH2)(CH3)N*", "rev-vdW-DF2": [0.16, 0.8, 4.2, 5.8, 6.9], "r²SCAN+rVV10": [0.3, 0.94, 2.7, 4.5, 5.8], "optB88-vdW": [0.12, 0.72, 5.0, 6.4, 7.4], "RPBE": [0.05, 0.74, 4.9, 6.3, 7.3], "log10_prefactor": 12.8}, {"step": "CH3C(CH2)(CH3)N* → CH3C(CH2)CH3* + N*", "times": "2", "rev-vdW-DF2": [1.01, 1.09, 2.9, 4.9, 6.3], "r²SCAN+rVV10": [1.1, 1.17, 2.0, 4.2, 5.7], "optB88-vdW": [0.9, 1.02, 3.6, 5.5, 6.8], "RPBE": [0.75, 0.87, 5.3, 6.9, 8.0], "log10_prefactor": 14.5}, {"step": "CH3C(CH2)CH3* → CH3C(CH2)CH3(g)", "times": "2", "rev-vdW-DF2": [0.59, 0.59, 10.5, 11.4, 12.1], "r²SCAN+rVV10": [0.65, 0.65, 9.9, 10.9, 11.6], "optB88-vdW": [0.66, 0.66, 9.9, 10.9, 11.6], "RPBE": [-0.22, 0.0, 13.0, 13.1, 13.1], "log10_prefactor": 16.7}, {"step": "N(CH3)2* → CH3NCH2* + H*", "times": "2", "rev-vdW-DF2": [0.37, 0.94, 4.1, 5.6, 6.6], "r²SCAN+rVV10": [0.41, 1.01, 3.3, 5.0, 6.1], "optB88-vdW": [0.44, 1.02, 3.2, 4.9, 6.1], "RPBE": [0.55, 1.06, 2.8, 4.6, 5.8], "log10_prefactor": 13.9}, {"step": "CH3NCH2* → CH3NCH2(g)", "times": "2", "rev-vdW-DF2": [1.68, 1.68, 1.1, 4.0, 6.1], "r²SCAN+rVV10": [1.74, 1.74, 0.4, 3.5, 5.6], "optB88-vdW": [1.66, 1.66, 1.2, 4.1, 6.2], "RPBE": [0.68, 0.68, 11.7, 12.8, 13.1], "log10_prefactor": 18.8}, {"step": "2 H* → H2*", "times": "2", "rev-vdW-DF2": [-0.2, 0.04, 13.0, 13.1, 13.1], "r²SCAN+rVV10": [-0.16, 0.1, 13.0, 13.1, 13.1], "optB88-vdW": [-0.27, 0.0, 13.0, 13.1, 13.1], "RPBE": [-0.3, 0.0, 13.0, 13.1, 13.1], "log10_prefactor": 13.4}, {"step": "H2* → H2(g)", "times": "2", "rev-vdW-DF2": [0.38, 0.38, 11.6, 12.2, 12.5], "r²SCAN+rVV10": [0.45, 0.45, 10.9, 11.5, 12.0], "optB88-vdW": [0.32, 0.32, 12.2, 12.6, 12.9], "RPBE": [0.16, 0.16, 13.0, 13.1, 13.1], "log10_prefactor": 15.5}, {"step": "Mo* → Mo(s)", "reaction_energy_eV": {"rev-vdW-DF2": -1.19, "r²SCAN+rVV10": -1.27, "optB88-vdW": -1.19, "RPBE": -1.09}}, {"step": "1/2 Mo(s) + Si* → 1/2 MoSi2(s)", "times": "2", "reaction_energy_eV": {"rev-vdW-DF2": -0.33, "r²SCAN+rVV10": -0.4, "optB88-vdW": -0.3, "RPBE": -0.4}}]}, {"dose": "Si3H8", "sum": "2/3 Si3H8(g) + 2 N* → 8/3 H2(g) + N2(g) + 2 Si*", "steps": [{"step": "Si3H8(g) → Si3H8*", "times": "2/3", "rev-vdW-DF2": [-2.16, 0.0, 4.9, 4.9, 4.8], "r²SCAN+rVV10": [-2.26, 0.0, 4.9, 4.9, 4.8], "optB88-vdW": [-1.95, 0.0, 4.9, 4.9, 4.8], "RPBE": [-0.95, 0.0, 4.9, 4.9, 4.8]}, {"step": "Si3H8* → SiH3SiH2SiH2* + H*", "times": "2/3", "rev-vdW-DF2": [-0.06, 0.17, 11.9, 12.2, 12.4], "r²SCAN+rVV10": [-0.14, 0.2, 11.6, 12.0, 12.2], "optB88-vdW": [0.04, 0.17, 12.0, 12.2, 12.4], "RPBE": [-0.05, 0.17, 11.9, 12.2, 12.4], "log10_prefactor": 13.7}, {"step": "SiH3SiH2SiH2* → SiH3SiH2* + SiH2*", "times": "2/3", "note": "In DFT further bonds parted beyond its top.", "rev-vdW-DF2": [-0.96, 0.3, 9.3, 9.8, 10.1], "r²SCAN+rVV10": [-1.04, 0.24, 10.1, 10.4, 10.6], "optB88-vdW": [-0.83, 0.47, 7.6, 8.3, 8.9], "RPBE": [-0.8, 0.47, 7.5, 8.3, 8.9], "log10_prefactor": 12.5}, {"step": "SiH3SiH2* → SiH2* + SiH3*", "times": "2/3", "rev-vdW-DF2": [-0.24, 0.4, 8.7, 9.5, 10.0], "r²SCAN+rVV10": [-0.28, 0.42, 8.6, 9.4, 9.9], "optB88-vdW": [-0.19, 0.39, 8.8, 9.6, 10.1], "RPBE": [-0.2, 0.42, 8.6, 9.4, 9.9], "log10_prefactor": 13.0}, {"step": "SiH3* → SiH2* + H*", "times": "2/3", "rev-vdW-DF2": [0.09, 0.1, 11.9, 12.1, 12.3], "r²SCAN+rVV10": [0.13, 0.13, 11.4, 11.7, 12.0], "optB88-vdW": [0.1, 0.1, 11.8, 12.0, 12.2], "RPBE": [0.14, 0.14, 11.3, 11.6, 11.9], "log10_prefactor": 13.0}, {"step": "SiH2* → SiH* + H*", "times": "2", "rev-vdW-DF2": [0.23, 0.23, 10.7, 11.2, 11.5], "r²SCAN+rVV10": [0.19, 0.19, 11.1, 11.5, 11.8], "optB88-vdW": [0.29, 0.29, 10.1, 10.6, 11.1], "RPBE": [0.28, 0.28, 10.1, 10.7, 11.1], "log10_prefactor": 13.2}, {"step": "SiH* → Si* + H*", "times": "2", "rev-vdW-DF2": [0.02, 0.29, 10.3, 10.8, 11.1], "r²SCAN+rVV10": [0.04, 0.39, 9.2, 9.9, 10.3], "optB88-vdW": [0.14, 0.35, 9.6, 10.2, 10.6], "RPBE": [0.16, 0.37, 9.5, 10.1, 10.5], "log10_prefactor": 13.3}, {"step": "2 H* → H2*", "times": "8/3", "values": "as above"}, {"step": "H2* → H2(g)", "times": "8/3", "values": "as above"}, {"step": "2 N* → N2*", "rev-vdW-DF2": [0.1, 1.23, -0.1, 2.2, 3.8], "r²SCAN+rVV10": [0.01, 1.28, -0.7, 1.7, 3.4], "optB88-vdW": [0.12, 1.29, -0.7, 1.7, 3.4], "RPBE": [-0.29, 1.35, -1.4, 1.1, 2.9], "log10_prefactor": 13.0}, {"step": "N2* → N2(g)", "rev-vdW-DF2": [0.64, 0.64, 9.3, 10.3, 11.0], "r²SCAN+rVV10": [0.63, 0.63, 9.4, 10.4, 11.1], "optB88-vdW": [0.64, 0.64, 9.3, 10.3, 11.0], "RPBE": [0.2, 0.2, 13.0, 13.1, 13.1], "log10_prefactor": 15.9}]}]}, "competing_reactions": {"fastest_steps_of_each_reactant_and_ligand": {"Mo((CH3)3CN)2(N(CH3)2)2*": [{"step": "Mo((CH3)3CN)2(N(CH3)2)2* → Mo((CH3)3CN)2(CH3NCH2)(N(CH3)2)* + H*", "rev-vdW-DF2": [0.41, 0.92, 4.3, 5.9, 6.9], "r²SCAN+rVV10": [0.53, 1.04, 3.0, 4.7, 6.0], "optB88-vdW": [0.48, 0.99, 3.5, 5.2, 6.4], "RPBE": [0.16, 0.63, 7.3, 8.3, 9.1], "log10_prefactor": 13.9}, {"step": "Mo((CH3)3CN)2(N(CH3)2)2* → Mo((CH3)3CN)2(N(CH3)2)* + N(CH3)2*", "values": "as above"}, {"step": "Mo((CH3)3CN)2(N(CH3)2)2* + H* → Mo((CH3)3CN)2(N(CH3)2)* + HN(CH3)2*", "rev-vdW-DF2": [-0.86, 1.26, 1.4, 3.7, 5.3], "r²SCAN+rVV10": [-0.92, 1.41, -0.2, 2.4, 4.2], "optB88-vdW": [-0.86, 1.3, 1.0, 3.3, 5.0], "RPBE": [-1.69, 0.8, 6.3, 7.7, 8.8], "log10_prefactor": 14.8}, {"step": "Mo((CH3)3CN)2(N(CH3)2)2* → Mo((CH3)3CN)2(N(CH3)2)2(g)", "rev-vdW-DF2": [3.22, 3.22, -9.7, -3.8, 0.3], "r²SCAN+rVV10": [3.54, 3.54, -13.0, -6.6, -2.1], "optB88-vdW": [3.31, 3.31, -10.6, -4.6, -0.4], "RPBE": [-0.46, 0.0, 13.0, 13.1, 13.1], "log10_prefactor": 24.5}], "Si3H8*": [{"step": "Si3H8* → SiH3SiH2SiH2* + H*", "values": "as above"}, {"step": "Si3H8* → SiH3SiHSiH3* + H*", "rev-vdW-DF2": [-0.19, 0.43, 9.0, 9.8, 10.3], "r²SCAN+rVV10": [-0.28, 0.39, 9.5, 10.2, 10.7], "optB88-vdW": [-0.1, 0.49, 8.4, 9.2, 9.9], "RPBE": [-0.27, 0.53, 7.9, 8.9, 9.6], "log10_prefactor": 13.6}, {"step": "Si3H8* → SiH3SiH2* + SiH3*", "rev-vdW-DF2": [-1.11, 0.46, 7.8, 8.8, 9.4], "r²SCAN+rVV10": [-1.31, 0.47, 7.7, 8.6, 9.3], "optB88-vdW": [-0.89, 0.43, 8.1, 9.0, 9.6], "RPBE": [-1.0, 0.39, 8.6, 9.3, 9.9], "log10_prefactor": 12.8}, {"step": "Si3H8* → Si3H8(g)", "rev-vdW-DF2": [2.16, 2.16, -3.7, 0.3, 3.1], "r²SCAN+rVV10": [2.26, 2.26, -4.7, -0.5, 2.3], "optB88-vdW": [1.95, 1.95, -1.4, 2.2, 4.7], "RPBE": [0.95, 0.95, 9.2, 11.0, 12.1], "log10_prefactor": 19.3}], "(CH3)3CN*": [{"step": "(CH3)3CN* → CH3C(CH2)(CH3)N* + H*", "rev-vdW-DF2": [0.27, 1.34, -0.4, 1.8, 3.4], "r²SCAN+rVV10": [0.25, 1.39, -1.0, 1.4, 3.0], "optB88-vdW": [0.37, 1.42, -1.3, 1.1, 2.8], "RPBE": [0.46, 1.47, -1.8, 0.7, 2.4], "log10_prefactor": 13.6}], "N(CH3)2*": [{"step": "N(CH3)2* → CH3NCH2* + H*", "values": "as above"}]}, "the_precursor_alone": {"about": "One dose and purge of the precursor on the clean face at 400 °C, in rev-vdW-DF2's simulation.", "gases_given_off_less_taken_up_per_nm2": {"H2(g)": 290, "CH3C(CH2)CH3(g)": 190, "HCN(g)": 140, "CH3NCH2(g)": 120, "Mo((CH3)3CN)2(N(CH3)2)2(g)": -94, "N2(g)": 59, "CH3CCH(g)": 0.0078}, "left_on_each_nm2": {"C2*": 1.5, "N*": 0.71, "C*": 0.075}, "one_of_its_routes": "Mo((CH3)3CN)2(N(CH3)2)2(g) → Mo(s) + 2 CH3C(CH2)CH3(g) + 2 CH3NCH2(g) + 2 H2(g) + N2(g)", "steps": [{"step": "Mo((CH3)3CN)2(N(CH3)2)2(g) → Mo((CH3)3CN)2(N(CH3)2)2*", "values": "as above"}, {"step": "Mo((CH3)3CN)2(N(CH3)2)2* → Mo((CH3)3CN)2(CH3NCH2)(N(CH3)2)* + H*", "values": "as above"}, {"step": "Mo((CH3)3CN)2(CH3NCH2)(N(CH3)2)* → Mo((CH3)3CN)2(N(CH3)2)* + CH3NCH2*", "rev-vdW-DF2": [-0.69, 0.36, 9.4, 10.1, 10.5], "r²SCAN+rVV10": [-0.8, 0.38, 9.2, 9.9, 10.4], "optB88-vdW": [-0.61, 0.37, 9.4, 10.0, 10.5], "RPBE": [-0.89, 0.3, 10.1, 10.7, 11.0], "log10_prefactor": 13.3}, {"step": "Mo((CH3)3CN)2(N(CH3)2)* → Mo((CH3)3CN)2* + N(CH3)2*", "values": "as above"}, {"step": "Mo((CH3)3CN)2* → Mo(CH3C(CH2)(CH3)N)((CH3)3CN)* + H*", "values": "as above"}, {"step": "Mo(CH3C(CH2)(CH3)N)((CH3)3CN)* → Mo((CH3)3CN)* + CH3C(CH2)(CH3)N*", "values": "as above"}, {"step": "Mo((CH3)3CN)* → Mo(CH3C(CH2)(CH3)N)* + H*", "values": "as above"}, {"step": "Mo(CH3C(CH2)(CH3)N)* → Mo* + CH3C(CH2)(CH3)N*", "values": "as above"}, {"step": "CH3C(CH2)(CH3)N* → CH3C(CH2)CH3* + N*", "times": "2", "values": "as above"}, {"step": "CH3C(CH2)CH3* → CH3C(CH2)CH3(g)", "times": "2", "values": "as above"}, {"step": "N(CH3)2* → CH3NCH2* + H*", "values": "as above"}, {"step": "CH3NCH2* → CH3NCH2(g)", "times": "2", "values": "as above"}, {"step": "2 H* → H2*", "times": "2", "values": "as above"}, {"step": "H2* → H2(g)", "times": "2", "values": "as above"}, {"step": "2 N* → N2*", "values": "as above"}, {"step": "N2* → N2(g)", "values": "as above"}, {"step": "Mo* → Mo(s)", "values": "as above"}]}, "by_thermodynamics": {"about": "Each reactant's most favourable overall reaction by itself or with the film, whatever its rate, among the calculated solids and this network's gases, by rev-vdW-DF2's free energy at 300 °C.", "Mo((CH3)3CN)2(N(CH3)2)2": {"reaction": "27/2 Mo3Si(s) + Mo((CH3)3CN)2(N(CH3)2)2(g) → 7/2 Mo5Si3(s) + Si3N4(s) + 12 Mo2C(s) + 15 H2(g)", "electronic energy, and free energy at 200, 300 and 400 °C with each gas at 1 bar, in eV": {"rev-vdW-DF2": [-3.85, -14.81, -16.38, -17.98], "r²SCAN+rVV10": [-1.85, -12.81, -14.37, -15.98], "optB88-vdW": [-4.35, -15.3, -16.87, -18.48], "RPBE": [0.75, -10.21, -11.78, -13.39]}, "agreement": "The functionals agree on the sign at 300 °C, where they differ by up to 5.09 eV, or 34% of its mean size."}, "Si3H8": {"reaction": "15/4 Mo3Si(s) + Si3H8(g) → 9/4 Mo5Si3(s) + 4 H2(g)", "electronic energy, and free energy at 200, 300 and 400 °C with each gas at 1 bar, in eV": {"rev-vdW-DF2": [-2.97, -4.46, -4.73, -5.01], "r²SCAN+rVV10": [-3.02, -4.5, -4.78, -5.05], "optB88-vdW": [-2.47, -3.95, -4.23, -4.51], "RPBE": [-2.47, -3.95, -4.23, -4.51]}, "agreement": "The functionals agree on the sign at 300 °C, where they differ by up to 0.55 eV, or 12% of its mean size."}}, "decomposition_in_the_gas": {"method": "Single points in Gaussian bases in our DFT code, on PBE0-D3(BJ) structures, for the single steps that a search with the learned potential OrbMol-v2 found likeliest. Saddles have transition-state theory's rates, and bonds that break without one a ceiling, from rejoining at every collision. The rates are for 10 Pa of the vapour in 100 Pa of N2, and are forward ones alone, so less is lost where the products rejoin. Surfaces, chains and routes of several steps aren't counted, and can be far faster. Against 5 measured rates of silanes' and aluminium alkyls' eliminations at high pressure, the rates were off by a mean factor of 18.1 in ωB97M-V, 19.8 in PBE0-D3(BJ) and 86.0 in r²SCAN-D4. As free-energy barriers, in ωB97M-V, 8 differences between them of over 0.2 eV (0.68 on average) were 29% off, and 100% had the right sign. So ωB97M-V missed our pass mark (tenfold, with differences under 50% off and 85% right in sign). No transition metal's rate was checked, nor the slowing at low pressure. These rates aren't in the simulation.", "Mo((CH3)3CN)2(N(CH3)2)2": {"fastest_at_400_°C": "Mo((CH3)3CN)2(N(CH3)2)2 → Mo(CH3C(CH3)N)((CH3)3CN)(N(CH3)2)2 + CH3", "log10 of a ceiling on the calculated channels' forward rate per second at 200, 300 and 400 °C": {"ωB97M-V": [-6.4, -2.9, 0.1], "PBE0-D3(BJ)": [-5.2, -2.0, 0.5], "r²SCAN-D4": [-5.2, -1.6, 1.5], "ωB97M(2)": [-6.3, -3.0, -0.6]}}, "Si3H8": {"fastest_at_400_°C": "Si3H8 → SiH3SiH + SiH4", "log10 of a ceiling on the calculated channels' forward rate per second at 200, 300 and 400 °C": {"ωB97M-V": [-6.4, -2.3, 0.6], "PBE0-D3(BJ)": [-8.8, -4.2, -1.2], "r²SCAN-D4": [-8.9, -4.2, -1.1], "ωB97M(2)": [-6.9, -2.7, 0.2], "CCSD(T)": [-7.0, -2.7, 0.2]}}}}, "simulated_growth": {"about": "Simulated every 25 °C. Growth is the metal's atoms a nm² in the last cycle, and counts from 0.15. It's unlimited, as in chemical vapour deposition, if it's over 30 or if a dose of the precursor by itself still deposits over a quarter as much after 200 to 1,900 s of it, on the shared steps, which lack any traps or routes that this cycle's add. That deposit may then still be changing, by tenfold or more. What one reactant deposits otherwise is named at about that share, and etching is a net loss of the metal. Such rates assume an endless supply of gas. Self-limited growth needn't be saturated, since the cycle may clear the residues that stop a reactant by itself. A window is where growth is self-limited, the metal's share of the deposit is within 9 at.% of the film's, the precursor doesn't go on depositing with its residues, and no foreign solid is named. One is named only if it's favoured at the end of every dose (in unlimited growth, of the precursor's), among the elements and the incomplete set of compounds, nearly all binary, that were calculated. The face also has to hold over one atom a nm² of each of its foreign elements, even if only in whole ligands, so a solid may be favoured within a window too. Of several, the one that gains most for each of its atoms is named, though another may be more stable. All four functionals put every checked deposition from a halide, a carbonyl or RuO4 too far uphill, by about half of its enthalpy's mean size, so a lack of growth, or etching, may be false even where they agree.", "doubt": "Any metal from the precursor by itself grows at this compound face's rates, though it would soon cover the face, so such growth may be false. The precursor's carbon has no sink in the model's main runs, so any that stays shuts the face, and limits the growth by assumption. A lack of deposition by the precursor alone, or a window's upper end, is therefore no sign that it's stable. In the other limit, if its carbon can also become graphite with no barrier, which may be too easy, the precursor alone first goes on depositing at 250 °C in rev-vdW-DF2. Only bare C atoms and chains become graphite, so any other fragments can jam the face, and delay that by over 100 K. Near or below the simulated amounts of N*, DFT's layers rebuild the face or react, so their saturation is unsure, and a real face may go on reacting.", "rev-vdW-DF2": {"outcomes": {"50 to 225 °C": "no growth of Mo3Si, with solid Si3N4 favoured", "250 °C": "unlimited growth, off the film's composition, with solid Si3N4 favoured", "275 to 350 °C": "unlimited growth, off the film's composition, with solid Si3N4 favoured; the precursor by itself deposits more if its residues can form MoN", "375 to 425 °C": "unlimited growth, off the film's composition, with solid C favoured; the precursor by itself deposits more if its residues can form MoN", "450 to 650 °C": "unlimited growth, off the film's composition, with solid C favoured; the precursor by itself deposits more if its residues can form MoC"}, "°C": [100, 150, 200, 250, 300, 350, 400], "Mo in a cycle": [0, 0, 0.0054, 0.2, 3.7, 87], "Si in a cycle": [0, 0, 0.011, 0.4, 1.7, 7.3, 170], "Mo from the precursor alone, with no sink for its carbon": [0.03, 0, 0, 0.087, 0.64, 5.3, 88], "the same if its residues can form solids": [0.019, 0, 0, 0.0056, 1.9, 18, 150], "Mo from the precursor alone, if its residues can form solids, and its carbon graphite, with no barrier": [0.024, 0, 0, 0.22, 4.8, 51, 450], "still_changing_in_the_last_cycle": "75 °C", "earlier_cycles_that_did_grow_where_the_last_doesn't,_if_ten_or_more": {"75 °C": 10}, "C left in broken ligands by its first dose": [3.0, 4.0, 3.4, 5.2, 6.1, 5.1, 3.0], "at_225_°C_where_the_cycles_give_no_growth": {"left_on_each_nm2": {"Si*": 16, "N*": 12, "C2*": 2.0}, "most_limiting_step": "2 N* → N2*, in the dose and purge of Si3H8. Its barrier on the bare face is 1.23 eV. Made ten times faster both ways, it raises the growth a few cycles later from 0.037 to 0.26, the most of 32 tried that pile up no residue. Over the last 20 of 200 more cycles the mean growth is 0.17 with that haste, and 0.042 without."}}, "r²SCAN+rVV10": {"outcomes": {"50 to 325 °C": "no growth of Mo3Si, with solid Si3N4 favoured", "350 to 500 °C": "unlimited growth, off the film's composition, with solid Si3N4 favoured; the precursor by itself deposits more if its residues can form MoN", "525 to 550 °C": "unlimited growth, off the film's composition, with solid C favoured; the precursor by itself deposits more if its residues can form MoN", "575 to 650 °C": "unlimited growth, off the film's composition, with solid C favoured; the precursor by itself deposits more if its residues can form MoC"}, "°C": [100, 150, 200, 250, 300, 350, 400], "Mo in a cycle": [0.0085, 0, 0, 0, 0.021, 0.42, 1.5], "Si in a cycle": [0.017, 0, 0, 0, 0.042, 0.84, 3.1], "Mo from the precursor alone, with no sink for its carbon": [0.026, 0, 0, 0, 0, 0.18, 1.1], "the same if its residues can form solids": [0.027, 0, 0, 0, 0, 0.33, 2.8], "Mo from the precursor alone, if its residues can form solids, and its carbon graphite, with no barrier": [0.027, 0, 0, 0, 0, 0.4, 5.1], "still_changing_in_the_last_cycle": "100 and 325 °C", "C left in broken ligands by its first dose": [6.0, 1.4, 1.2, 2.8, 4.7, 5.9, 6.3], "at_325_°C_where_the_cycles_give_no_growth": {"left_on_each_nm2": {"Si*": 17, "N*": 14, "C2*": 1.6}, "most_limiting_step": "2 N* → N2*, in the dose and purge of Si3H8. Its barrier on the bare face is 1.28 eV. Made ten times faster both ways, it raises the growth a few cycles later from 0.12 to 0.58, the most of 31 tried that pile up no residue. Over the last 20 of 200 more cycles the mean growth is 0.38 with that haste, and 0.13 without."}}, "optB88-vdW": {"outcomes": {"50 to 250 °C": "no growth of Mo3Si, with solid Si3N4 favoured", "275 °C": "unlimited growth, off the film's composition, with solid Si3N4 favoured", "300 to 500 °C": "unlimited growth, off the film's composition, with solid Si3N4 favoured; the precursor by itself deposits more if its residues can form MoN", "525 to 575 °C": "unlimited growth, off the film's composition, with solid C favoured; the precursor by itself deposits more if its residues can form MoN", "600 to 650 °C": "unlimited growth, off the film's composition, with solid C favoured"}, "°C": [100, 150, 200, 250, 300, 350, 400], "Mo in a cycle": [0, 0, 0, 0.03, 0.72, 5.0, 23], "Si in a cycle": [0, 0, 0, 0.061, 1.4, 9.9, 46], "Mo from the precursor alone, with no sink for its carbon": [0.022, 0, 0, 0.0095, 0.26, 2.7, 22], "the same if its residues can form solids": [0.019, 0, 0, 0, 0.51, 5.6, 41], "Mo from the precursor alone, if its residues can form solids, and its carbon graphite, with no barrier": [0.026, 0, 0, 0.021, 0.53, 8.1, 57], "earlier_cycles_that_did_grow_where_the_last_doesn't,_if_ten_or_more": {"100 °C": 11}, "C left in broken ligands by its first dose": [0.86, 2.9, 0.43, 1.2, 2.9, 3.9, 1.0], "at_250_°C_where_the_cycles_give_no_growth": {"left_on_each_nm2": {"N*": 16, "Si*": 15, "C2*": 0.5}, "most_limiting_step": "2 N* → N2*, in the dose and purge of Si3H8. Its barrier on the bare face is 1.29 eV. Made ten times faster both ways, it raises the growth a few cycles later from 0.03 to 0.23, the most of 33 tried that pile up no residue. Over the last 20 of 200 more cycles the mean growth is 0.23 with that haste, and 0.031 without."}}, "RPBE": {"outcomes": {"50 to 650 °C": "no growth of Mo3Si"}, "°C": [100, 150, 200, 250, 300, 350, 400], "Mo in a cycle": [0, 0, 0, 0, 0, 0, 0], "Si in a cycle": [0, 0, 0, 0, 0, 0, 0], "Mo from the precursor alone, with no sink for its carbon": [0, 0, 0, 0, 0, 0, 0], "Mo from the precursor alone, if its residues can form solids, and its carbon graphite, with no barrier": [0, 0, 0, 0, 0, 0, 0], "C left in broken ligands by its first dose": [0, 0, 0, 0, 0, 0, 0], "at_400_°C_where_the_cycles_give_no_growth": {"left_on_each_nm2": {"Si*": 12}}}, "rev-vdW-DF2, if every adsorbate crowds every other": {"50 to 225 °C": "no growth of Mo3Si, with solid Si3N4 favoured", "250 to 500 °C": "no growth of Mo3Si; the precursor by itself deposits more if its residues can form MoN", "525 to 600 °C": "no growth of Mo3Si; the precursor by itself deposits more if its residues can form MoC", "625 to 650 °C": "no growth of Mo3Si"}}, "one_simulated_cycle": {"about": "Cycle 100 of rev-vdW-DF2's simulation at 250 °C, on each nm². Only the largest amounts are given.", "doses": [{"dose": "Mo((CH3)3CN)2(N(CH3)2)2", "gases_given_off_less_taken_up": {"H2(g)": 0.46, "CH3C(CH2)CH3(g)": 0.4, "CH3NCH2(g)": 0.36, "Mo((CH3)3CN)2(N(CH3)2)2(g)": -0.2, "N2(g)": 0.06, "HCN(g)": 0.051}, "left_after_its_purge": {"Si*": 16, "N*": 12, "C2*": 2.1}, "change_in_solids": {"MoSi2(s)": 0.2}}, {"dose": "Si3H8", "gases_given_off_less_taken_up": {"H2(g)": 0.52, "Si3H8(g)": -0.13, "N2(g)": 0.12, "HCN(g)": 0.021}, "left_after_its_purge": {"Si*": 16, "N*": 12, "C2*": 2.1}, "change_in_solids": {}}]}, "simulated_window_up_to_400_°C": {"rev-vdW-DF2": "none", "r²SCAN+rVV10": "none", "optB88-vdW": "none", "RPBE": "none", "agreement": "No functional has one.", "rev-vdW-DF2, if every adsorbate crowds every other": "none"}}